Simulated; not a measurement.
{"formula": "Ba4Au2N", "space_group": "P2_1/m", "property": "Bader charges", "method": {"name": "r²SCAN, with Bader's analysis of the density", "program": "our DFT code", "known_error": "In our tests on over 100 crystals, our DFT code's and VASP's mean charges of an element differed by 0.01 e in the median, and by about 0.3 e at most, in perchlorates, where our DFT code's match a calculation with all the electrons."}, "notes": ["A Bader charge is not an oxidation state: in a salt it's usually smaller, and in an alloy it also counts how the atoms share the space.", "Our own script averages the atoms' charges, and gives any maximum of the density on a bond between two like atoms of a non-metal or metalloid to those atoms.", "Electrons between the atoms, as in an electride, count as an atom's unless the density has a maximum there.", "The values leave out spin–orbit coupling."], "values": {"mean_charges_e": {"Ba": 1.15, "Au": -1.39, "N": -1.79}, "mean_basin_volumes_Å3": {"Ba": 35.6, "Au": 49.3, "N": 22.1}}, "structure": {"cell": {"a": 7.798, "b": 7.746, "c": 9.127, "beta": 107.22}, "sites": [["Ba", "2e", 0.0643, 0.25, 0.3685], ["Ba", "2e", 0.0722, 0.25, 0.9176], ["Ba", "4f", 0.4718, 0.0114, 0.2479], ["Au", "2e", 0.7192, 0.25, 0.0566], ["Au", "2e", 0.7404, 0.25, 0.558], ["N", "2e", 0.2524, 0.25, 0.1906]], "relaxed_in": "r²SCAN", "starting_structure": "a calculated one from the Alexandria database"}, "ground_state": {"method": "r²SCAN", "program": "our DFT code", "energy_above_hull_meV_per_atom": 63, "magnetic_order": "none"}, "run_times": {"this_property": ["Our DFT code, r²SCAN single point with Bader charges (14 atoms, 200 k-points): 24 s on 16 vCPUs (AMD EPYC)."]}}